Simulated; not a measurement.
{"formula": "Ag2Pd3O8", "space_group": "C2/m", "property": "relaxed structure and formation energy", "method": {"name": "r²SCAN", "program": "dft", "known_error": "On oxides and halides in our tests, it missed measured formation enthalpies by 0.07 eV per atom and volumes by 1% on average. Its competing phases and elements may have used any of our builds. Put on one zero, their energies agreed within 0.13 meV per atom in nine of ten, but about one magnetic run in fifty ended in another state."}, "notes": ["A learned potential took the relaxation's first steps, and DFT finished it. No distortion of lower symmetry was looked for, except any that an order of spins or orbitals brings, so the crystal may be unstable against one.", "The hull is built from a list of measured and predicted phases of these elements, in the same method. Most of those were relaxed by a learned potential and then loosely by DFT, which in a few left the potential's cell as it was.", "In our tests the cohesive energies of 22 transition metals missed by 0.4 eV per atom on average, and a compound carries its elements' errors in proportion.", "The states at the Fermi level are averaged over about 0.1 eV.", "A label such as Pd1 counts that element's sites, in the structure's order.", "The formation energy is relative to fcc Ag, fcc Pd (ferromagnetic in r²SCAN, unlike the real metal; the moments lower that metal by about 10 meV per Pd atom) and O₂ molecules.", "Our list of phases has no other structure of this formula, so none was compared.", "Without a U, r²SCAN can turn an insulating oxide or halide with moments into a metal.", "r²SCAN can give a metal moments that are too large, or that the real one lacks, and can choose the wrong order."], "caution": "Some of these results are doubtful; see the notes after them.", "values": {"formation_energy_eV_per_atom": -0.34, "energy_above_hull_meV_per_atom": 63, "cohesive_energy_eV_per_atom": 3.48, "band_gap_eV": 0.0, "states_at_fermi_level_per_eV_per_atom": 0.38, "unenhanced_sommerfeld_coefficient_mJ_per_K2_per_mol_of_atoms": 0.89, "density_g_per_cm3": 6.81, "volume_Å3_per_atom": 12.44, "magnetic_order": "ferromagnetic", "kind_of_order_is_decided_in_this_method": false, "net_moment_μB_per_formula_unit": 0.19, "dimensions_of_bonding": 3, "is_polar": false, "nearest_neighbours_Å": {"Pd–O": 1.97, "Ag–O": 2.2}, "neighbours": {"Ag": "6 O (5 at 2.20 to 2.27 and 1 at 2.74 Å) [distorted AgO₆ trigonal prism]", "Pd1": "6 O (2 at 2.01 and 4 at 2.02 Å) [PdO₆ octahedron, angles 83 to 97°]", "Pd2": "6 O (2 at 1.97, 2 at 2.00 and 2 at 2.04 Å) [PdO₆ octahedron, angles 80 to 99°]", "O1": "3 Pd (1 at 2.01 and 2 at 2.04 Å) and 1 Ag at 2.74 Å", "O2": "2 Pd at 1.97 Å (100° apart) and 1 Ag at 2.26 Å", "O3": "2 Pd at 2.00 and 2.02 Å and 2 Ag at 2.20 and 2.27 Å"}, "shortest_distances_of_other_pairs_Å": {"Pd–Pd": 3.0, "Ag–Pd": 3.26, "Ag–Ag": 3.42}, "lowest_mixture_of_other_formulas": [{"formula": "AgPd3O6", "space_group": "Cmmm", "share_of_atoms": 0.769, "formation_energy_eV_per_atom": -0.489, "structure_is_from": "OQMD"}, {"formula": "AgO", "space_group": "P2_1/c", "share_of_atoms": 0.154, "formation_energy_eV_per_atom": -0.156, "structure_is_from": "the Materials Project"}, {"formula": "O2", "space_group": "C2/m", "share_of_atoms": 0.077, "formation_energy_eV_per_atom": -0.028, "structure_is_from": "the Materials Project"}], "energy_above_that_mixture_meV_per_atom": 63}, "structure": {"cell": {"a": 10.709, "b": 6.099, "c": 5.164, "beta": 106.54}, "sites": [["Ag", "4i", 0.2837, 0, 0.8847], ["Pd", "2a", 0, 0, 0], ["Pd", "4h", 0, 0.2541, 0.5], ["O", "4i", 0.0989, 0, 0.3934], ["O", "4i", 0.397, 0, 0.5753], ["O", "8j", 0.1124, 0.2215, 0.8801]], "relaxed_in": "r²SCAN", "before_relaxation": {"source": "a calculated one from the Alexandria database", "space_group": "C2/m", "cell": {"a": 10.864, "b": 6.204, "c": 5.263, "beta": 106.34}, "sites": [["Ag", "4i", 0.286, 0, 0.8834], ["Pd", "2a", 0, 0, 0], ["Pd", "4h", 0, 0.2536, 0.5], ["O", "4i", 0.098, 0, 0.3921], ["O", "4i", 0.3971, 0, 0.5755], ["O", "8j", 0.113, 0.22, 0.8783]]}}, "notes_on_the_results": {"notes": ["Through its 6 O, Ag shares edges with 2 Ag and 3 Pd, and corners with 7 Pd. Through its 6 O, Pd1 shares edges with 2 Ag and 4 Pd, and corners with 6 Ag. Through its 6 O, Pd2 shares edges with 2 Ag and 4 Pd, and corners with 4 Ag.", "The magnetic order is undecided, since the lowest states are too close to rank with confidence."]}, "run_times": {"relaxation_and_ground_state": ["The learned potential PET-MAD, first guess at the structure, which DFT may not use (13 atoms): 14 s on 4 vCPUs (AMD EPYC).", "r²SCAN single point, 2 runs (13 atoms): 14 s (60 k-points, spin-polarised) and 14 s (189 k-points, light settings) on 4 vCPUs (AMD EPYC).", "r²SCAN single point, 10 runs: from 8 s (13 atoms, 189 k-points, spin-polarised, light settings) to 17 s (13 atoms, 576 k-points, spin-polarised) on 16 vCPUs (AMD EPYC), summing to 2.0 min.", "r²SCAN relaxation, 2 runs (13 atoms, 252 k-points, spin-polarised, 9 steps): 37 to 44 s each on 16 vCPUs (AMD EPYC).", "r²SCAN single point with band energies (13 atoms, 576 k-points, bands at 397 k-points, spin-polarised): 51 s on 16 vCPUs (AMD EPYC).", "Together these used 70 vCPU-minutes."]}}